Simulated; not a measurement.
{"formula": "C16H24Cl4CuN2", "space_group": "C2", "property": "electric field gradients and quadrupole couplings", "method": {"name": "r²SCAN+rVV10", "program": "dft", "known_error": "In our tests on 74 crystals, none a known magnet or with a U, 83 quadrupole couplings lay typically 10% from the measured ones, but small ones can be far off, and in four salts with nearly degenerate d orbitals Fe's Mössbauer splittings were mostly 1.6 to 3 times too large."}, "notes": ["The gradients are for atoms at rest. Vzz is the tensor's principal value of largest size. A coupling is the size of eQVzz/h, for the isotope's tabulated quadrupole moment Q (Stone, IAEA, INDC(NDS)-0833, 2021). A site's number counts its element's sites in the structure's order.", "The gradients are those of the magnetic state, whose order, uneven filling of the orbitals or slight distortion can give a site a gradient or an asymmetry that the structure's symmetry forbids. Where it makes a site's atoms differ, the largest is given. An NQR line leaves out the hyperfine field of that order, which would split it.", "Our tests had no ²H, and no ¹⁴N in a molecule. Where water or a CH₃, NH₃ or NH₄ group turns, a measured coupling is an average, and can be far smaller.", "The remaining notes are on the crystal's structure and ground state.", "r²SCAN binds monovalent Cu in halides too weakly against divalent Cu and the metal, by 0.3 to 0.5 eV for each Cu atom in our tests against measurement. So it makes the real CuCl, CuBr and CuI unstable, and halides with less Cu too stable.", "Without a U, the gap in r²SCAN+rVV10 of a compound with moments on an open d shell can be several times too narrow.", "r²SCAN+rVV10 can choose the wrong magnetic order, or give one to a crystal that really has none."], "caution": "The crystal's structure or ground state is in some doubt; see the notes after the results.", "structure": {"cell": {"a": 10.096, "b": 7.135, "c": 13.676, "beta": 95.25}, "sites": [["N", "4c", 0.1578, 0.0113, 0.1363], ["H", "4c", -0.0056, 0.8247, 0.3449], ["H", "4c", 0.0207, 0.0655, 0.2366], ["H", "4c", 0.0189, 0.2391, 0.5946], ["H", "4c", 0.0861, 0.5813, 0.4615], ["H", "4c", 0.1143, 0.8833, 0.118], ["H", "4c", 0.1089, 0.4796, 0.7119], ["H", "4c", 0.12, 0.1062, 0.0842], ["H", "4c", 0.1279, 0.3659, 0.2118], ["H", "4c", 0.1699, 0.3002, 0.3355], ["H", "4c", 0.1714, 0.0381, 0.508], ["H", "4c", 0.2128, 0.7724, 0.7516], ["H", "4c", 0.2582, 1.0012, 0.1299], ["Cu", "2a", 0, 0.4488, 0], ["C", "4c", 0.1013, 0.8063, 0.3586], ["C", "4c", 0.1257, 0.2581, 0.6075], ["C", "4c", 0.129, 0.0664, 0.2381], ["C", "4c", 0.1525, 0.6701, 0.4242], ["C", "4c", 0.1765, 0.3946, 0.6731], ["C", "4c", 0.1817, 0.2632, 0.2595], ["C", "4c", 0.1861, 0.9198, 0.3095], ["C", "4c", 0.2108, 0.1456, 0.5586], ["Cl", "4c", 0.0323, 0.6602, 0.8828], ["Cl", "4c", 0.1233, 0.2285, 0.9313]], "relaxed_in": "r²SCAN+rVV10", "starting_structure": "a measured one from the Crystallography Open Database"}, "values": {"sites": {"N": {"Vzz_1e21_V_per_m2": 1.95, "asymmetry": 0.25, "isotope": "14N", "quadrupole_coupling_size_MHz": 0.965, "highest_NQR_line_MHz": 0.785}, "H1": {"Vzz_1e21_V_per_m2": 2.86, "asymmetry": 0.07, "isotope": "2H", "quadrupole_coupling_size_MHz": 0.198, "highest_NQR_line_MHz": 0.152}, "H2": {"Vzz_1e21_V_per_m2": 2.61, "asymmetry": 0.05, "isotope": "2H", "quadrupole_coupling_size_MHz": 0.181, "highest_NQR_line_MHz": 0.138}, "H3": {"Vzz_1e21_V_per_m2": 2.89, "asymmetry": 0.06, "isotope": "2H", "quadrupole_coupling_size_MHz": 0.2, "highest_NQR_line_MHz": 0.153}, "H4": {"Vzz_1e21_V_per_m2": 2.93, "asymmetry": 0.05, "isotope": "2H", "quadrupole_coupling_size_MHz": 0.202, "highest_NQR_line_MHz": 0.154}, "H5": {"Vzz_1e21_V_per_m2": 2.74, "asymmetry": 0.04, "isotope": "2H", "quadrupole_coupling_size_MHz": 0.189, "highest_NQR_line_MHz": 0.144}, "H6": {"Vzz_1e21_V_per_m2": 2.76, "asymmetry": 0.07, "isotope": "2H", "quadrupole_coupling_size_MHz": 0.191, "highest_NQR_line_MHz": 0.147}, "H7": {"Vzz_1e21_V_per_m2": 2.9, "asymmetry": 0.03, "isotope": "2H", "quadrupole_coupling_size_MHz": 0.201, "highest_NQR_line_MHz": 0.152}, "H8": {"Vzz_1e21_V_per_m2": 2.7, "asymmetry": 0.03, "isotope": "2H", "quadrupole_coupling_size_MHz": 0.187, "highest_NQR_line_MHz": 0.142}, "H9": {"Vzz_1e21_V_per_m2": 2.83, "asymmetry": 0.03, "isotope": "2H", "quadrupole_coupling_size_MHz": 0.196, "highest_NQR_line_MHz": 0.148}, "H10": {"Vzz_1e21_V_per_m2": 2.85, "asymmetry": 0.06, "isotope": "2H", "quadrupole_coupling_size_MHz": 0.197, "highest_NQR_line_MHz": 0.15}, "H11": {"Vzz_1e21_V_per_m2": 2.77, "asymmetry": 0.04, "isotope": "2H", "quadrupole_coupling_size_MHz": 0.192, "highest_NQR_line_MHz": 0.146}, "H12": {"Vzz_1e21_V_per_m2": 2.97, "asymmetry": 0.06, "isotope": "2H", "quadrupole_coupling_size_MHz": 0.205, "highest_NQR_line_MHz": 0.157}, "Cu": {"Vzz_1e21_V_per_m2": -10.3, "asymmetry": 0.0, "Vzz_axis": "at 75° to its shortest bond (to Cl)", "isotope": "63Cu", "quadrupole_coupling_size_MHz": 54.9, "highest_NQR_line_MHz": 27.4}, "C1": {"Vzz_1e21_V_per_m2": 2.88, "asymmetry": 0.2}, "C2": {"Vzz_1e21_V_per_m2": 2.94, "asymmetry": 0.18}, "C3": {"Vzz_1e21_V_per_m2": 3.66, "asymmetry": 0.3}, "C4": {"Vzz_1e21_V_per_m2": 2.94, "asymmetry": 0.16}, "C5": {"Vzz_1e21_V_per_m2": 3.0, "asymmetry": 0.05}, "C6": {"Vzz_1e21_V_per_m2": 1.09, "asymmetry": 0.28}, "C7": {"Vzz_1e21_V_per_m2": 2.48, "asymmetry": 0.49}, "C8": {"Vzz_1e21_V_per_m2": 3.1, "asymmetry": 0.08}, "Cl1": {"Vzz_1e21_V_per_m2": 12.1, "asymmetry": 0.34, "isotope": "35Cl", "quadrupole_coupling_size_MHz": 24.0, "highest_NQR_line_MHz": 12.2}, "Cl2": {"Vzz_1e21_V_per_m2": 12.5, "asymmetry": 0.22, "isotope": "35Cl", "quadrupole_coupling_size_MHz": 24.7, "highest_NQR_line_MHz": 12.4}}}, "ground_state": {"method": "r²SCAN+rVV10", "program": "dft", "energy_above_hull_meV_per_atom": 104, "magnetic_order": "ferromagnetic", "kind_of_order_is_decided_in_this_method": false}, "notes_on_the_results": {"notes": ["By Löwdin's projections, Cu's d orbitals hold 9.43 electrons, and dxy + dx²−y² − (dxz + dyz)/2 − dz² is −0.50, with z along the axis of Vzz. These counts move charge from anions to cations, so they compare only between sites with like neighbours, and to about 0.03 electron. A positive imbalance makes Vzz more positive, but uneven p orbitals, which aren't counted, often outweigh it.", "The remaining notes are on the crystal's structure and ground state.", "Its volume ends 7% smaller than in the measured structure from which it began. The calculation leaves out thermal and zero-point expansion.", "The magnetic order is undecided, since the lowest states are too close to rank with confidence.", "The gap depends on the order: in r²SCAN+rVV10 and on the same k-points, another state, with opposed spins and no net moment, has a gap that is 0.06 eV wider."]}, "run_times": {"this_property": ["r²SCAN+rVV10 single point with electric field gradients (47 atoms, 108 k-points, spin-polarised): 71 s on 16 vCPUs (AMD EPYC).", "r²SCAN+rVV10 single point (47 atoms, 108 k-points, spin-polarised): 89 s on 16 vCPUs (AMD EPYC).", "Together these used 43 vCPU-minutes."]}}